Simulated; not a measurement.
{"material": "amorphous SiO₂/largely crystalline HfO₂ with an oxide layer of 75% Pa and 25% Ga", "family": "dipole layers between amorphous silica and largely crystalline hafnia", "design": {"dopant": "Pa", "codopant": "Ga", "share": 25}, "added_cations_1e14_per_cm2": {"Ga": 1.81, "Pa": 5.44}, "method": "Learned potentials made this structure. NEP89 quenched the two films, and PET-MAD relaxed them, and then, with every mass set to 25 u, melted the middle of the stack at 5000 K, held it at 3200 K for 4.5 ps, cooled it to 1400 K in 9 ps and then to 100 K, and relaxed it. r²SCAN at 500 eV (PAW, Γ point, dipole correction) then relaxed it for up to 12 steps, towards 0.12 eV/Å. Atoms tagged 0 stayed where the potentials put them, and those tagged 2 moved as one body. The undoped stacks' and crystalline oxides' values were calculated beforehand in the DFT code, with the same PAW files. A threshold shift is the vacuum step of a blank, which is the same stack with a layer of HfO₂, less this stack's.", "check_against_measurements": "This method missed its check: for six elements, differences between mean shifts were 0.32 V off, where 0.25 was allowed and predicting no change gives 0.44. That supports a large change's direction, and not its size. The other quantities are unchecked. No measured shift was compared for Ga. No measured shift was compared for Pa.", "limits": "There is no silicon channel, gate metal or fixed charge, and the layer was put at the interface by hand. The potentials have no explicit long-range electrostatics. PET-MAD's energies favour large dipoles more than r²SCAN's do, so it probably exaggerates differences between layers. The slab's free faces can set its gap. The melt's height is fixed by an assumed volume for each oxide, which the added thickness mostly repeats.", "note": "This is one small glass. Its step scatters from glass to glass by 0.6 to 1.2 V, depending on the layer, so only the mean of many is a prediction. A state's shares are as the DFT code divides it among the atoms, and another division would give other shares.", "zero_of_the_shifts": "The blank only adds HfO₂ to HfO₂, which should shift nothing, yet its vacuum step lies 0.26 ± 0.05 V from that of the stack with no layer, for an unknown cause. So the zero of these shifts is unsure by about that much, and those from the blank were mostly more negative than the measured ones. This layer's mean shift is negative from the blank and positive from the stack with no layer, so the calculation doesn't show which way it moves a threshold.", "threshold_shift_of_all_cells_V": {"mean": -0.136, "standard_error": 0.065, "cells": 128, "mean_from_the_stack_with_no_layer": 0.129}, "r2SCAN": {"vacuum_step_hafnia_less_silica_eV": -2.629, "slab_gap_eV": 2.266, "highest_filled_state_shares": {"Si": 0.02, "O": 0.95, "Hf": 0.02, "Pa": 0.01, "Ga": 0.0}, "lowest_empty_state_shares": {"Si": 0.0, "O": 0.13, "Hf": 0.01, "Pa": 0.86, "Ga": 0.0}, "threshold_shift_V": 1.156, "largest_force_left_eV_per_angstrom": 0.06, "dopants": {"Ga": {"effective_coordination_number": 3.93, "oxygen_bond_angstrom": 1.836, "share_of_its_oxygens_on_Si": 0.0, "share_of_its_oxygens_on_Hf": 0.88}, "Pa": {"effective_coordination_number": 4.98, "oxygen_bond_angstrom": 2.157, "share_of_its_oxygens_on_Si": 0.17, "share_of_its_oxygens_on_Hf": 0.72}}, "Si_O_Si_bridges": 42, "oxygens_on_one_Si": 12, "O_O_bonds": 0}, "structure_from_the_learned_potentials": {"cell_angstrom": [10.5, 10.5, 30.0], "elements": "Si Si O O O O O Si O O Si O O O Si O O O Si O O Si Si O O O O Si O O O O Si O Si O Si O Si O O O O O Si O Si Si Si O O Si Si O O O O O O Si O O O O O Si O Si Si O Si O O O O Hf O Hf Hf Hf O O O O O O Hf Hf Hf O O O Hf Hf Hf O O O O O Hf O O O O Hf Hf O O Hf O Hf O O O Hf Hf O O O Hf Hf O O Hf O Hf Hf O Hf O Hf O O O O O O O O O O O O O O Pa Pa Pa O O O O Ga O O O O O Pa Ga O O O Pa O O Pa O O", "tags": "00011101010000001100100100011011000111101101111110000000010110110001011022212212211211211212211211212222111122221212121212111122212211111111222211111111111111111111111111", "positions_angstrom": [[7.484, 8.54, 6.442], [7.099, 0.85, 6.431], [1.597, 6.34, 6.1], [6.002, 9.055, 11.982], [5.196, 6.332, 11.156], [8.383, 10.246, 11.67], [4.735, 9.194, 9.109], [0.682, 7.069, 11.829], [6.748, 2.186, 5.564], [0.736, 0.869, 11.108], [2.865, 2.581, 6.567], [6.34, 3.605, 7.675], [8.898, 7.745, 6.489], [1.711, 3.65, 6.13], [1.023, 4.974, 6.742], [5.766, 0.5, 7.331], [10.421, 8.452, 11.44], [7.867, 5.18, 12.19], [5.43, 6.338, 6.206], [4.28, 2.982, 5.927], [5.421, 4.041, 12.449], [6.027, 9.98, 8.581], [9.657, 0.68, 8.261], [9.74, 3.112, 11.688], [5.428, 6.012, 7.821], [2.886, 7.628, 8.057], [1.308, 4.886, 8.344], [6.009, 1.044, 14.075], [1.42, 6.467, 10.512], [9.919, 5.189, 6.55], [6.559, 0.244, 9.905], [1.769, 7.336, 12.958], [6.574, 5.019, 8.458], [10.076, 2.051, 9.055], [5.82, 3.424, 6.134], [1.528, 3.22, 10.342], [6.744, 10.403, 11.498], [6.166, 1.077, 12.443], [1.656, 7.344, 14.567], [6.456, 7.503, 5.776], [3.256, 1.323, 10.499], [9.729, 5.016, 10.074], [7.07, 8.876, 7.99], [10.307, 5.813, 12.438], [5.218, 4.72, 11.007], [6.498, 4.565, 9.98], [9.334, 4.76, 11.642], [2.245, 0.197, 11.123], [9.118, 9.119, 10.699], [3.097, 2.569, 8.167], [2.08, 8.963, 5.971], [1.762, 10.338, 6.801], [2.645, 7.499, 6.452], [8.332, 1.097, 7.451], [2.472, 10.2, 8.245], [7.482, 9.965, 5.631], [10.321, 6.966, 8.5], [8.082, 7.884, 10.568], [4.007, 6.961, 5.763], [0.492, 5.79, 9.398], [2.507, 10.451, 12.715], [2.395, 1.121, 6.046], [9.488, 9.934, 9.317], [3.992, 3.957, 10.245], [0.201, 0.15, 7.131], [9.241, 6.435, 7.379], [7.943, 5.784, 8.071], [0.196, 2.322, 10.559], [3.154, 8.936, 8.979], [5.574, 4.976, 15.61], [3.003, 2.783, 9.782], [5.884, 4.93, 5.478], [5.742, 4.189, 22.505], [5.745, 7.69, 22.499], [8.27, 0.696, 22.7], [8.133, 9.349, 18.823], [8.267, 7.694, 22.696], [4.486, 0.69, 24.083], [5.831, 0.851, 20.378], [9.736, 4.192, 24.094], [3.016, 7.686, 22.69], [9.605, 9.648, 20.202], [8.446, 2.434, 16.877], [0.495, 0.702, 22.501], [6.859, 8.233, 15.998], [3.86, 5.919, 17.375], [4.487, 4.188, 24.088], [6.126, 4.185, 20.315], [2.994, 9.41, 18.499], [5.776, 2.442, 24.462], [6.493, 2.547, 14.529], [0.491, 4.19, 22.512], [9.736, 7.693, 24.083], [6.637, 4.546, 13.926], [0.332, 7.778, 20.249], [3.336, 2.436, 24.517], [4.361, 8.664, 17.192], [9.713, 5.972, 20.364], [0.527, 9.444, 24.446], [3.958, 8.042, 19.733], [1.904, 9.44, 22.978], [0.494, 7.688, 22.501], [3.02, 0.693, 22.692], [3.337, 9.438, 24.504], [8.252, 3.984, 19.508], [0.555, 0.608, 20.402], [3.092, 2.258, 19.026], [1.761, 0.662, 18.828], [8.586, 5.948, 24.516], [9.739, 0.694, 24.086], [5.746, 0.7, 22.503], [1.9, 2.44, 22.991], [6.044, 6.601, 13.844], [5.775, 9.441, 24.45], [1.251, 5.943, 15.23], [7.152, 5.942, 22.988], [6.766, 7.255, 11.985], [8.267, 4.193, 22.708], [1.667, 7.753, 18.7], [3.337, 5.943, 24.514], [10.221, 4.839, 15.827], [7.154, 9.444, 22.986], [1.691, 2.364, 20.857], [0.673, 8.544, 15.036], [5.713, 7.512, 20.418], [7.016, 2.41, 20.954], [4.484, 7.687, 24.078], [1.899, 5.937, 22.99], [8.588, 9.443, 24.514], [3.012, 6.174, 19.188], [0.526, 5.944, 24.462], [7.152, 2.444, 22.993], [4.225, 0.342, 19.3], [0.291, 2.981, 15.462], [6.67, 9.424, 20.746], [4.56, 0.485, 14.591], [7.046, 5.974, 20.862], [4.674, 2.688, 20.169], [4.606, 5.671, 20.292], [9.447, 7.726, 18.65], [8.588, 2.442, 24.522], [5.775, 5.941, 24.455], [0.528, 2.44, 24.465], [3.016, 4.189, 22.705], [1.645, 9.382, 20.844], [10.243, 0.375, 14.6], [5.085, 7.316, 15.79], [2.434, 10.313, 14.742], [8.284, 5.926, 18.351], [6.218, 4.597, 18.314], [3.136, 8.014, 14.877], [8.737, 6.214, 16.349], [8.856, 9.844, 17.038], [4.819, 4.301, 17.107], [2.193, 4.194, 19.062], [7.268, 0.774, 18.922], [6.844, 7.711, 18.734], [9.914, 2.09, 19.597], [8.635, 4.181, 14.586], [8.792, 8.93, 15.147], [8.332, 2.297, 18.654], [3.902, 2.777, 17.346], [2.503, 9.215, 10.462], [10.237, 4.761, 17.91], [0.243, 4.177, 20.092], [1.661, 6.086, 20.806], [8.374, 7.986, 13.532], [8.993, 1.97, 14.926], [7.355, 0.222, 14.628], [2.397, 10.271, 16.641]]}, "structure_after_r2SCAN": {"cell_angstrom": [10.5, 10.5, 30.0], "elements": "Si Si O O O O O Si O O Si O O O Si O O O Si O O Si Si O O O O Si O O O O Si O Si O Si O Si O O O O O Si O Si Si Si O O Si Si O O O O O O Si O O O O O Si O Si Si O Si O O O O Hf O Hf Hf Hf O O O O O O Hf Hf Hf O O O Hf Hf Hf O O O O O Hf O O O O Hf Hf O O Hf O Hf O O O Hf Hf O O O Hf Hf O O Hf O Hf Hf O Hf O Hf O O O O O O O O O O O O O O Pa Pa Pa O O O O Ga O O O O O Pa Ga O O O Pa O O Pa O O", "tags": "00011101010000001100100100011011000111101101111110000000010110110001011022212212211211211212211211212222111122221212121212111122212211111111222211111111111111111111111111", "positions_angstrom": [[7.484, 8.54, 6.442], [7.099, 0.85, 6.431], [1.597, 6.34, 6.1], [6.128, 9.06, 11.993], [5.287, 6.318, 11.202], [8.509, 10.215, 11.62], [4.735, 9.194, 9.109], [0.86, 7.068, 11.79], [6.748, 2.186, 5.564], [0.819, 0.854, 11.069], [2.865, 2.581, 6.567], [6.34, 3.605, 7.675], [8.898, 7.745, 6.489], [1.711, 3.65, 6.13], [1.023, 4.974, 6.742], [5.766, 0.5, 7.331], [10.543, 8.428, 11.43], [8.058, 5.19, 12.202], [5.43, 6.338, 6.206], [4.28, 2.982, 5.927], [5.602, 4.049, 12.494], [6.027, 9.98, 8.581], [9.657, 0.68, 8.261], [9.87, 3.106, 11.707], [5.428, 6.012, 7.821], [2.886, 7.628, 8.057], [1.308, 4.886, 8.344], [6.338, 1.06, 14.094], [1.528, 6.48, 10.442], [9.919, 5.189, 6.55], [6.602, 0.231, 9.903], [2.04, 7.329, 12.834], [6.574, 5.019, 8.458], [10.076, 2.051, 9.055], [5.82, 3.424, 6.134], [1.594, 3.209, 10.326], [6.879, 10.397, 11.475], [6.405, 1.085, 12.459], [2.009, 7.388, 14.44], [6.456, 7.503, 5.776], [3.346, 1.322, 10.494], [9.812, 5.029, 10.097], [7.07, 8.876, 7.99], [10.53, 5.793, 12.448], [5.308, 4.702, 11.045], [6.556, 4.567, 9.986], [9.521, 4.757, 11.663], [2.331, 0.212, 11.121], [9.236, 9.079, 10.665], [3.097, 2.569, 8.167], [2.08, 8.963, 5.971], [1.762, 10.338, 6.801], [2.645, 7.499, 6.452], [8.332, 1.097, 7.451], [2.472, 10.2, 8.245], [7.482, 9.965, 5.631], [10.321, 6.966, 8.5], [8.199, 7.845, 10.539], [4.007, 6.961, 5.763], [0.534, 5.816, 9.378], [2.623, 10.53, 12.736], [2.395, 1.121, 6.046], [9.552, 9.909, 9.292], [4.068, 3.932, 10.307], [0.201, 0.15, 7.131], [9.241, 6.435, 7.379], [7.943, 5.784, 8.071], [0.269, 2.307, 10.529], [3.154, 8.936, 8.979], [6.147, 5.05, 15.671], [3.074, 2.783, 9.778], [5.884, 4.93, 5.478], [6.422, 4.261, 22.522], [6.424, 7.761, 22.516], [8.95, 0.768, 22.716], [8.769, 9.411, 18.841], [8.947, 7.766, 22.713], [5.166, 0.761, 24.1], [6.5, 0.914, 20.394], [10.415, 4.263, 24.112], [3.696, 7.758, 22.707], [10.299, 9.749, 20.183], [8.946, 2.515, 16.913], [1.175, 0.774, 22.518], [7.199, 8.162, 15.908], [4.441, 5.946, 17.412], [5.167, 4.259, 24.105], [6.815, 4.254, 20.357], [3.622, 9.49, 18.475], [6.456, 2.513, 24.479], [6.867, 2.566, 14.514], [1.171, 4.261, 22.528], [10.416, 7.764, 24.1], [6.943, 4.533, 13.881], [0.988, 7.866, 20.268], [4.016, 2.507, 24.534], [4.827, 8.713, 17.114], [10.394, 6.016, 20.32], [1.207, 9.516, 24.462], [4.628, 8.123, 19.717], [2.584, 9.512, 22.995], [1.174, 7.76, 22.518], [3.7, 0.764, 22.709], [4.017, 9.509, 24.52], [8.905, 4.069, 19.558], [1.225, 0.688, 20.418], [3.778, 2.325, 19.086], [2.439, 0.764, 18.848], [9.266, 6.019, 24.533], [10.419, 0.765, 24.103], [6.426, 0.771, 22.52], [2.58, 2.511, 23.008], [6.23, 6.574, 13.802], [6.455, 9.512, 24.467], [1.697, 5.974, 15.14], [7.832, 6.014, 23.005], [6.887, 7.261, 11.945], [8.947, 4.264, 22.725], [2.311, 7.818, 18.742], [4.017, 6.014, 24.531], [10.662, 4.902, 15.754], [7.834, 9.516, 23.004], [2.346, 2.467, 20.87], [0.972, 8.546, 14.888], [6.373, 7.588, 20.434], [7.696, 2.466, 20.979], [5.164, 7.758, 24.095], [2.579, 6.008, 23.007], [9.268, 9.515, 24.531], [3.686, 6.269, 19.233], [1.206, 6.016, 24.479], [7.832, 2.515, 23.01], [4.905, 0.414, 19.283], [0.68, 3.036, 15.382], [7.345, 9.492, 20.77], [4.875, 0.554, 14.618], [7.722, 6.061, 20.874], [5.356, 2.755, 20.222], [5.273, 5.747, 20.324], [10.081, 7.806, 18.713], [9.268, 2.514, 24.539], [6.455, 6.013, 24.472], [1.208, 2.511, 24.482], [3.696, 4.26, 22.722], [2.313, 9.464, 20.864], [10.591, 0.447, 14.639], [5.418, 7.301, 15.703], [2.682, 10.382, 14.747], [8.932, 6.011, 18.375], [6.873, 4.71, 18.361], [3.458, 8.088, 14.786], [9.302, 6.37, 16.365], [9.252, 9.771, 16.978], [5.476, 4.367, 17.184], [2.817, 4.273, 19.077], [7.954, 0.848, 18.974], [7.501, 7.778, 18.759], [10.585, 2.176, 19.604], [9.007, 4.229, 14.594], [9.091, 8.896, 15.064], [8.98, 2.391, 18.698], [4.582, 2.842, 17.418], [2.55, 9.222, 10.485], [10.763, 4.814, 17.86], [0.94, 4.25, 20.103], [2.32, 6.131, 20.829], [8.546, 7.96, 13.479], [9.369, 2.037, 14.938], [7.705, 0.248, 14.631], [2.719, 10.193, 16.642]]}, "run_times": ["melt and quench of 2 cells with the learned potential PET-MAD, 64 runs (170 atoms): 2,707 to 6,638 s each on 4 vCPUs (AMD EPYC, Intel Xeon).", "r²SCAN relaxation, 128 runs (170 atoms): 291 to 1,567 s each on 16 vCPUs (AMD EPYC, Intel Xeon).", "HSE06 single point, 4 runs (170 atoms): 476 to 1,054 s each on 16 vCPUs (AMD EPYC, Intel Xeon)."]}